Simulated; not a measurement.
{"formula": "TiNi4P2", "space_group": "P4_2/mnm", "property": "relaxed structure and formation energy", "method": {"name": "r²SCAN", "program": "dft", "known_error": "On compounds other than oxides and halides in our tests, it missed measured formation enthalpies by 0.06 eV per atom and volumes by 1.6% on average. Its competing phases and elements may have used any of our builds. Put on one zero, their energies agreed within 0.13 meV per atom in nine of ten, but about one magnetic run in fifty ended in another state."}, "notes": ["A learned potential took the relaxation's first steps, and DFT finished it. No distortion of lower symmetry was looked for, except any that an order of spins or orbitals brings, so the crystal may be unstable against one.", "The hull is built from a list of measured and predicted phases of these elements, in the same method. Most of those were relaxed by a learned potential and then loosely by DFT, which in a few left the potential's cell as it was.", "In our tests the cohesive energies of 22 transition metals missed by 0.4 eV per atom on average, and a compound carries its elements' errors in proportion.", "The states at the Fermi level are averaged over about 0.1 eV.", "The formation energy is relative to ω-Ti (lower in r²SCAN than its usual form), ferromagnetic fcc Ni and black P (measured enthalpies usually start from red P or else from white P, which lies higher).", "Our list of phases has no other structure of this formula, so none was compared."], "caution": "Some of these results are doubtful; see the notes after them.", "values": {"formation_energy_eV_per_atom": -0.724, "energy_above_hull_meV_per_atom": 15, "cohesive_energy_eV_per_atom": 5.02, "band_gap_eV": 0.0, "states_at_fermi_level_per_eV_per_atom": 0.73, "unenhanced_sommerfeld_coefficient_mJ_per_K2_per_mol_of_atoms": 1.72, "density_g_per_cm3": 7.09, "volume_Å3_per_atom": 11.53, "magnetic_order": "ferromagnetic", "kind_of_order_is_decided_in_this_method": true, "net_moment_μB_per_formula_unit": 0.71, "dimensions_of_bonding": 3, "is_polar": false, "nearest_neighbours_Å": {"Ni–P": 2.18, "Ti–P": 2.67}, "neighbours": {"Ti": "6 P (2 at 2.67 and 4 at 2.76 Å) and 12 Ni (8 at 2.90 and 4 at 3.07 Å) [TiP₆ octahedron, angles 79 to 101°]", "Ni": "3 P (1 at 2.18 and 2 at 2.23 Å), 6 Ni (1 at 2.40, 4 at 2.51 and 1 at 2.55 Å) and 3 Ti (2 at 2.90 and 1 at 3.07 Å)", "P": "6 Ni (2 at 2.18 and 4 at 2.23 Å) and 3 Ti (1 at 2.67 and 2 at 2.76 Å)"}, "shortest_distances_of_other_pairs_Å": {"Ti–Ti": 3.51}, "lowest_mixture_of_other_formulas": [{"formula": "Ti3Ni7P4", "space_group": "C2/m", "share_of_atoms": 0.667, "formation_energy_eV_per_atom": -0.871, "structure_is_by_analogy": true}, {"formula": "Ni12P5", "space_group": "I4/m", "share_of_atoms": 0.27, "formation_energy_eV_per_atom": -0.485, "structure_is_from": "the Materials Project"}, {"formula": "Ni3P", "space_group": "I-4", "share_of_atoms": 0.064, "formation_energy_eV_per_atom": -0.438, "structure_is_from": "the Materials Project"}], "energy_above_that_mixture_meV_per_atom": 15}, "structure": {"cell": {"a": 6.785, "c": 3.506}, "sites": [["Ti", "2a", 0, 0, 0], ["Ni", "8i", 0.1694, 0.581, 0], ["P", "4f", 0.2778, 0.2778, 0]], "relaxed_in": "r²SCAN", "before_relaxation": {"source": "a calculated one, made by putting other elements into a structure from the Materials Project or the Crystallography Open Database and relaxing it with the learned potential PET-OMat", "space_group": "P4_2/mnm", "cell": {"a": 6.835, "c": 3.515}, "sites": [["Ti", "2a", 0, 0, 0], ["Ni", "8i", 0.1681, 0.5834, 0], ["P", "4f", 0.2812, 0.2812, 0]]}}, "notes_on_the_results": {"notes": ["Through its 6 P, Ti shares edges with 2 Ti and 12 Ni, and corners with 8 Ti (Ti–P–Ti 141°) and 12 Ni. Through its 3 P, Ni shares edges with 3 Ti and 1 Ni, and corners with 3 Ti and 13 Ni (Ni–P–Ni 69 to 144°).", "The relaxed crystal is itself among the listed phases, one built by analogy with a form of HfNi₄P₂.", "DFT often gives a metal weak moments that the real one lacks, so this one's may not be real."]}, "run_times": {"relaxation_and_ground_state": ["The learned potential PET-OMat, first guess at the structure, which DFT may not use (14 atoms): 8 s on 4 vCPUs (AMD EPYC).", "r²SCAN single point, 9 runs: from 15 s to 1.8 min (both of those: 14 atoms, 256 k-points, spin-polarised, light settings) on 4 vCPUs, summing to 6.4 min.", "r²SCAN single point, 3 runs (spin-polarised, light settings): from 13 s (28 atoms, 128 k-points) to 47 s (56 atoms, 64 k-points) on 16 vCPUs (AMD EPYC), summing to 75 s.", "r²SCAN single point, 2 runs (spin-polarised): 4 s (28 atoms, 288 k-points) and 5 s (56 atoms, 4×4×4 k-mesh, light settings) on one H100 GPU.", "r²SCAN relaxation (14 atoms, 224 k-points, spin-polarised, 5 steps): 30 s on 4 vCPUs (Intel Xeon 6975P-C).", "r²SCAN relaxation (28 atoms, 288 k-points, spin-polarised, 5 steps): 53 s on 16 vCPUs (AMD EPYC).", "r²SCAN single point with band energies (14 atoms, 576 k-points, bands at 158 k-points, spin-polarised): 4 s on one H100 GPU.", "Together these used 62 vCPU-minutes and 12 s of an H100."]}}